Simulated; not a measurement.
{"formula": "ZrTi3Pd12", "space_group": "P4/mmm", "property": "relaxed structure and formation energy", "method": {"name": "r²SCAN", "program": "dft", "known_error": "On alloys and other crystals with few anions or none in our tests, it missed measured formation enthalpies by 0.05 eV per atom and volumes by 1.5% on average. Its competing phases and elements may have used any of our builds. Put on one zero, their energies agreed within 0.13 meV per atom in nine of ten, but about one magnetic run in fifty ended in another state."}, "notes": ["A learned potential took the relaxation's first steps, and DFT finished it. No distortion of lower symmetry was looked for, except any that an order of spins or orbitals brings, so the crystal may be unstable against one.", "The hull is built from a list of measured and predicted phases of these elements, in the same method. Most of those were relaxed by a learned potential and then loosely by DFT, which in a few left the potential's cell as it was.", "In our tests the cohesive energies of 22 transition metals missed by 0.4 eV per atom on average, and a compound carries its elements' errors in proportion.", "The states at the Fermi level are averaged over about 0.1 eV.", "A label such as Ti1 counts that element's sites, in the structure's order.", "The formation energy is relative to ω-Zr (lower in r²SCAN than its usual form), ω-Ti (lower in r²SCAN than its usual form) and fcc Pd (ferromagnetic in r²SCAN, unlike the real metal; the moments lower that metal by about 10 meV per Pd atom).", "Our list of phases has no other structure of this formula, so none was compared."], "structure": {"cell": {"a": 3.924, "c": 15.645}, "sites": [["Zr", "1a", 0, 0, 0], ["Ti", "1b", 0, 0, 0.5], ["Ti", "2g", 0, 0, 0.254], ["Pd", "1c", 0.5, 0.5, 0], ["Pd", "1d", 0.5, 0.5, 0.5], ["Pd", "2h", 0.5, 0.5, 0.2533], ["Pd", "4i", 0, 0.5, 0.1301], ["Pd", "4i", 0, 0.5, 0.3765]], "relaxed_in": "r²SCAN", "before_relaxation": {"source": "a calculated one from the Alexandria database", "space_group": "P4/mmm", "cell": {"a": 3.956, "c": 15.813}, "sites": [["Zr", "1a", 0, 0, 0], ["Ti", "1b", 0, 0, 0.5], ["Ti", "2g", 0, 0, 0.2541], ["Pd", "1c", 0.5, 0.5, 0], ["Pd", "1d", 0.5, 0.5, 0.5], ["Pd", "2h", 0.5, 0.5, 0.2532], ["Pd", "4i", 0, 0.5, 0.1301], ["Pd", "4i", 0, 0.5, 0.3765]]}}, "values": {"formation_energy_eV_per_atom": -0.691, "energy_above_hull_meV_per_atom": 14, "cohesive_energy_eV_per_atom": 5.0, "band_gap_eV": 0.0, "states_at_fermi_level_per_eV_per_atom": 0.3, "unenhanced_sommerfeld_coefficient_mJ_per_K2_per_mol_of_atoms": 0.71, "density_g_per_cm3": 10.42, "volume_Å3_per_atom": 15.06, "magnetic_order": "none", "dimensions_of_bonding": 3, "is_polar": false, "nearest_neighbours_Å": {"Ti–Pd": 2.74, "Pd–Pd": 2.75, "Zr–Pd": 2.77}, "neighbours": {"Zr": "12 Pd (4 at 2.77 and 8 at 2.83 Å) [cuboctahedron]", "Ti1 and Ti2": "12 Pd at 2.74 to 2.78 Å [cuboctahedron]", "Pd1": "4 Zr at 2.77 Å and 8 Pd at 2.83 Å [cuboctahedron]", "Pd2 and Pd3": "8 Pd at 2.75 Å and 4 Ti at 2.77 to 2.78 Å [cuboctahedron]", "Pd4": "8 Pd (2 at 2.75, 4 at 2.77 and 2 at 2.83 Å), 2 Ti at 2.76 Å and 2 Zr at 2.83 Å [cuboctahedron]", "Pd5": "4 Ti (2 at 2.74 and 2 at 2.75 Å) and 8 Pd (4 at 2.75 and 4 at 2.77 Å) [cuboctahedron]"}, "shortest_distances_of_other_pairs_Å": {"Ti–Ti": 3.85, "Zr–Zr": 3.92, "Zr–Ti": 3.97}, "lowest_mixture_of_other_formulas": [{"formula": "TiPd3", "space_group": "P6_3/mmc", "share_of_atoms": 0.75, "formation_energy_eV_per_atom": -0.658, "structure_is_from": "the Materials Project"}, {"formula": "ZrPd3", "space_group": "P6_3/mmc", "share_of_atoms": 0.25, "formation_energy_eV_per_atom": -0.847, "structure_is_from": "the Materials Project"}], "energy_above_that_mixture_meV_per_atom": 14}, "notes_on_the_results": {"notes": ["No lower state came from starting with parallel spins. The first, coarse run had moments, which died in the relaxation."]}, "run_times": {"relaxation_and_ground_state": ["The learned potential PET-MAD, first guess at the structure, which DFT may not use (16 atoms): 11 s on 4 vCPUs (AMD EPYC).", "r²SCAN single point, 2 runs (16 atoms): 27 s (243 k-points, light settings) and 51 s (32 k-points, spin-polarised) on 4 vCPUs (Intel Xeon).", "r²SCAN single point, 3 runs (16 atoms): from 8 s to 18 s (both of those: 243 k-points, spin-polarised, light settings) on 16 vCPUs, summing to 42 s.", "r²SCAN relaxation, 2 runs (16 atoms, 196 k-points, spin-polarised): 35 s (5 steps) and 42 s (4 steps) on 16 vCPUs.", "r²SCAN single point with band energies (16 atoms, 196 k-points, bands at 111 k-points): 11 s on 16 vCPUs (AMD EPYC).", "Together these used 41 vCPU-minutes."]}}